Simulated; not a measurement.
{"material": "Ag(001) on SiO₂(101) (α-cristobalite structure)", "family": "metal films on oxides and halides", "design": {"metal": "Ag(001)", "substrate": "cristobalite-SiO2(101)"}, "interface": "Ag(001) on SiO₂(101) (α-cristobalite structure)", "metal_structure": "fcc", "model": "A clean film on a clean face, at 0 K. It is strained to a common cell with at least six of its atoms to a layer, and never to a smaller one or a multiple of that, even where the two lattices match, so it usually meets the face at many different sites. The work of adhesion is the work to part them, or twice the metal's surface energy if that is less. The contact angle follows from it by the Young–Dupré equation.", "method": "r²SCAN+rVV10 with PAW, in the DFT code. The learned potential PET-MAD searched for the face's reconstruction and the film's placing, and DFT relaxed the lowest that it found, with the ceramic's lower half held and the film's outer layers rigid. There is no dipole correction. The search had left different reconstructions on the slab's top and its underside, and the film was laid on each. The first is the top's, and the second is the underside's, copied to the top. The work is counted from the more stable interface, which is the second, to the lower of the two bare slabs and of the two free films. The structures, the distances and the work before the sides relax are that interface's. The ceramic's surface energy is that of a slab with the lower of those two reconstructions on both sides, by r²SCAN+rVV10, with its own PAW datasets and a smooth cutoff centred on 540 eV. The metal's surface energy is for the film's own strain, by r²SCAN+rVV10, with its own PAW datasets and a smooth cutoff centred on 420 eV. The crystal was strained in the plane as the film is, and its planes' spacing was relaxed. A slab of eight such planes, with one cell in the plane and so no room to reconstruct, was relaxed, and counted from that crystal. With no strain that method gives 1.26 J/m², against 1.29 at 450 eV in the DFT code. Each material's crystal and the ceramic's surface energy were calculated once beforehand, and aren't among this design's timed runs. The crystals are from the DFT code.", "check_against_measurements": {"summary": "The work of adhesion was compared with published wetting, mostly read at second hand (Harding 1970, Ogino 1973, Li 1992, Gladkikh 2015, and others). Nearly all is of liquid drops, whose works were divided by 0.78, the median ratio of the liquids' measured tensions to the calculated surface energies. On 46 pairs, changes were 0.73 J/m² off, against 0.84 for predicting none, but changes of substrate alone were no better than predicting none, and Fe, Co and Ni on silica came out about 1 J/m² too low. So the least change is supported only for a change of metal. A single contact angle, fitted to all pairs, does better, at 0.60. Pairs that reacted in the laboratory were left out, though some are allowed here, such as Ti on MgO. The angle was not scored, and the height and the barrier are unchecked. Three pairs that were found later, on Y₂O₃ and BaTiO₃, were missed by 0.4 to 0.6 J/m², and leave those figures nearly as they are. Only 16 of the listed crystals were compared, so the rest are unchecked, as are films of Sb, Bi and compounds.", "properties": {"work of adhesion": {"bar": "missed, with an error in a change of 0.73 J/m² where at most 0.45 was allowed, and 73% of signs right where 80% were needed", "least_change_taken_as_resolved": "0.8 J/m²"}}, "failed": {"a work of adhesion's change between two substrates": "an error in a change of 0.68 J/m², against a bar of 0.45 and 0.60 for predicting no change"}}, "caution": "Some of these results are doubtful; see the notes after them.", "work_of_adhesion_J_per_m2": null, "work_to_part_J_per_m2": null, "work_to_part_before_sides_relax_J_per_m2": null, "work_to_part_by_PET_MAD_J_per_m2": null, "given_back_as_sides_relax_J_per_m2": null, "contact_angle_degrees": null, "metal_surface_energy_J_per_m2": 1.29, "ceramic_surface_energy_mean_of_both_faces_J_per_m2": 0.78, "first_layer_above_highest_ceramic_atom_angstrom": null, "first_layer_to_nearest_ceramic_atom": null, "in_the_top_angstrom_of_a_cell_of_the_bare_face": "1 O, for the reconstruction under the film", "area_angstrom2": 122.5, "film_principal_strains": [0.0628, -0.009], "angle_as_laid_between_film_shortest_in_plane_bond_and_face_shortest_repeat_degrees": 12.0, "k_mesh": [3, 2, 1], "electron_barrier_with_HSE06_edges_eV": null, "ceramic_HSE06_gap_on_its_mesh_eV": 7.63, "barrier_range_over_the_middle_atoms_eV": null, "barrier_definition": "The bulk's HSE06 conduction edge, lined up on the electrostatic potential at the slab's middle atoms, less the slab's r²SCAN+rVV10 Fermi level. The range is the span of those atoms' line-ups. That span is between single sites of a thin, relaxed slab, and isn't the mean's error. In 173 test designs the innermost atoms alone moved the mean by at most about 0.25 eV.", "crystals": ["SiO₂ is indexed in P41212, with a = 4.897 Å, c = 6.746 Å, as DFT relaxed it. It started from the Crystallography Open Database's entry 9009686, which PET-MAD relaxed first."], "structure_relaxed_by_PET_MAD": {"cell_angstrom": [[-8.336, 4.897, 0.0], [-8.336, -9.794, 0.0], [0.0, 0.0, 34.84]], "elements": ["O", "O", "O", "O", "O", "O", "Si", "Si", "Si", "O", "O", "O", "Si", "Si", "Si", "O", "O", "O", "O", "O", "O", "Si", "Si", "Si", "O", "O", "O", "Si", "Si", "Si", "O", "O", "O", "O", "O", "O", "O", "O", "O", "O", "O", "O", "Si", "Si", "Si", "O", "O", "O", "Si", "Si", "Si", "O", "O", "O", "O", "O", "O", "Si", "Si", "Si", "O", "O", "O", "Si", "Si", "Si", "O", "O", "O", "O", "O", "O", "O", "O", "O", "O", "O", "O", "Si", "Si", "Si", "O", "O", "O", "Si", "Si", "Si", "O", "O", "O", "O", "O", "O", "Si", "Si", "Si", "O", "O", "O", "Si", "Si", "Si", "O", "O", "O", "O", "O", "O", "O", "O", "O", "O", "O", "O", "Si", "Si", "Si", "O", "O", "O", "Si", "Si", "Si", "O", "O", "O", "O", "O", "O", "Si", "Si", "Si", "O", "O", "O", "Si", "Si", "Si", "O", "O", "O", "O", "O", "O", "Ag", "Ag", "Ag", "Ag", "Ag", "Ag", "Ag", "Ag", "Ag", "Ag", "Ag", "Ag", "Ag", "Ag", "Ag", "Ag", "Ag", "Ag", "Ag", "Ag", "Ag", "Ag", "Ag", "Ag", "Ag", "Ag", "Ag", "Ag", "Ag", "Ag", "Ag", "Ag", "Ag", "Ag", "Ag", "Ag", "Ag", "Ag", "Ag", "Ag", "Ag", "Ag", "Ag", "Ag", "Ag", "Ag", "Ag", "Ag", "Ag", "Ag", "Ag", "Ag", "Ag", "Ag", "Ag", "Ag"], "positions_angstrom": [[-13.863, -2.092, 5.5], [-5.527, 2.805, 5.5], [-5.527, -2.092, 5.5], [-7.74, -3.398, 6.55], [-7.74, -8.296, 6.55], [-7.74, 1.498, 6.55], [-8.752, -3.938, 7.697], [-8.752, -8.835, 7.697], [-8.752, 0.959, 7.697], [-9.179, -0.573, 7.425], [-9.18, -5.47, 7.425], [-0.844, -0.573, 7.425], [-13.265, -1.136, 6.72], [-13.265, -6.033, 6.72], [-4.929, -1.136, 6.72], [-13.737, -4.517, 6.678], [-5.401, 0.38, 6.678], [-5.401, -4.517, 6.678], [-14.009, -2.089, 7.857], [-5.673, 2.808, 7.857], [-5.673, -2.089, 7.857], [-14.497, -3.112, 6.639], [-6.161, 1.785, 6.639], [-6.161, -3.112, 6.639], [-10.084, -3.034, 7.692], [-10.084, -7.931, 7.692], [-10.084, 1.863, 7.692], [-10.458, -1.474, 7.845], [-10.458, -6.371, 7.845], [-2.122, -1.474, 7.845], [-11.669, -1.141, 6.838], [-11.669, -6.038, 6.838], [-3.333, -1.141, 6.838], [-7.99, -8.707, 9.103], [-7.99, 1.087, 9.103], [-7.99, -3.81, 9.103], [-10.878, -1.165, 9.364], [-10.878, -6.062, 9.364], [-2.543, -1.165, 9.364], [-14.089, -3.881, 10.438], [-5.753, 1.016, 10.438], [-5.753, -3.881, 10.438], [-15.674, -4.156, 10.53], [-7.338, 0.741, 10.53], [-7.338, -4.156, 10.53], [-7.6, -5.707, 10.88], [-7.6, 4.087, 10.88], [-7.6, -0.81, 10.88], [-11.242, -1.03, 10.928], [-11.242, -5.927, 10.928], [-2.906, -1.03, 10.928], [-11.613, -4.384, 11.217], [-3.278, 0.513, 11.217], [-11.613, 0.513, 11.217], [-12.52, -1.937, 11.312], [-12.52, -6.834, 11.312], [-4.184, -1.937, 11.312], [-12.93, -3.488, 11.488], [-4.594, 1.408, 11.488], [-4.594, -3.488, 11.488], [-8.035, -8.143, 11.67], [-8.035, 1.65, 11.67], [-8.035, -3.246, 11.67], [-8.396, -1.706, 11.965], [-8.396, -6.602, 11.965], [-8.396, 3.191, 11.965], [-9.984, -1.459, 11.833], [-9.984, -6.356, 11.833], [-1.648, -1.459, 11.833], [-13.47, -3.745, 12.997], [-5.141, 1.142, 12.995], [-5.112, -3.74, 13.007], [-7.966, -6.219, 13.477], [-7.96, 3.592, 13.469], [-7.966, -1.32, 13.477], [-11.409, -3.871, 14.637], [-3.062, 1.013, 14.599], [-11.415, 1.004, 14.706], [-12.994, -4.123, 14.479], [-4.652, 0.768, 14.475], [-4.661, -4.124, 14.497], [-5.005, -5.674, 14.797], [-13.32, -5.673, 14.797], [-4.978, -0.778, 14.818], [-8.488, -1.033, 14.971], [-8.495, -5.936, 14.968], [-8.488, 3.866, 14.962], [-8.891, -4.385, 15.172], [-8.886, -9.276, 15.188], [-8.886, 0.518, 15.175], [-9.786, -1.925, 15.341], [-9.798, -6.824, 15.332], [-9.794, 2.978, 15.312], [-10.16, -3.476, 15.562], [-10.171, -8.376, 15.548], [-10.146, 1.431, 15.587], [-13.796, -3.24, 15.574], [-5.433, 1.662, 15.578], [-5.47, -3.236, 15.583], [-5.727, -6.586, 15.91], [-5.716, 3.211, 15.907], [-5.718, -1.683, 15.926], [-7.306, -6.302, 16.002], [-7.297, 3.484, 15.983], [-7.295, -1.386, 16.003], [-10.537, -3.662, 17.132], [-2.254, 1.235, 17.107], [-10.454, 1.297, 17.18], [-13.446, -1.355, 17.371], [-13.452, -6.236, 17.37], [-5.108, -1.36, 17.394], [-9.79, -3.638, 19.678], [-9.804, -8.457, 19.633], [-9.797, 1.247, 19.765], [-10.987, -3.952, 18.632], [-2.679, 0.966, 18.62], [-10.952, 0.96, 18.658], [-11.331, -0.601, 18.786], [-11.38, -5.499, 18.841], [-3.033, -0.589, 18.856], [-6.915, -5.605, 19.743], [-15.316, -5.604, 19.867], [-6.946, -0.726, 19.917], [-15.862, -4.678, 18.61], [-7.466, 0.315, 18.741], [-7.401, -4.485, 18.627], [-7.656, -7.01, 19.578], [-7.744, 2.79, 20.005], [-7.731, -2.119, 19.985], [-8.21, -8.498, 19.659], [-8.204, 1.272, 19.872], [-8.2, -3.628, 19.79], [-12.253, -3.031, 19.054], [-3.96, 1.862, 19.051], [-3.905, -3.041, 19.065], [-12.662, -1.5, 18.754], [-12.712, -6.397, 18.772], [-4.349, -1.513, 18.788], [-5.34, -5.857, 19.92], [-13.738, -5.875, 19.935], [-5.371, -1.013, 19.964], [-15.915, -4.474, 20.95], [-7.557, 0.306, 21.086], [-7.603, -4.681, 20.956], [-15.251, 2.168, 23.349], [-12.295, 1.461, 23.32], [-9.373, 0.747, 23.33], [-14.62, 4.96, 23.329], [-15.865, -0.648, 23.305], [-12.871, -1.343, 23.301], [-18.256, 2.837, 23.34], [-19.426, -2.75, 23.318], [-16.446, -3.46, 23.297], [-13.429, -4.14, 23.326], [-18.857, 0.049, 23.326], [-11.675, 4.251, 23.322], [-17.06, -6.267, 23.334], [-22.37, -2.031, 23.34], [-16.452, 3.91, 25.268], [-13.474, 3.207, 25.281], [-10.501, 2.502, 25.286], [-7.52, 1.799, 25.264], [-17.047, 1.098, 25.278], [-14.077, 0.396, 25.274], [-11.108, -0.296, 25.286], [-20.605, -0.999, 25.298], [-17.62, -1.704, 25.256], [-14.676, -2.39, 25.251], [-11.695, -3.09, 25.295], [-21.207, -3.798, 25.283], [-18.223, -4.491, 25.277], [-15.254, -5.192, 25.27], [-15.259, 2.153, 27.303], [-12.282, 1.454, 27.303], [-9.305, 0.754, 27.303], [-14.664, 4.952, 27.303], [-15.855, -0.645, 27.303], [-12.878, -1.345, 27.303], [-18.236, 2.853, 27.303], [-19.427, -2.744, 27.303], [-16.45, -3.443, 27.303], [-13.473, -4.143, 27.303], [-18.832, 0.055, 27.303], [-11.687, 4.252, 27.303], [-17.046, -6.242, 27.303], [-22.404, -2.044, 27.303], [-16.45, 3.902, 29.34], [-13.473, 3.203, 29.34], [-10.496, 2.503, 29.34], [-7.519, 1.804, 29.34], [-17.046, 1.104, 29.34], [-14.069, 0.404, 29.34], [-11.092, -0.295, 29.34], [-20.618, -0.995, 29.34], [-17.641, -1.694, 29.34], [-14.664, -2.394, 29.34], [-11.687, -3.093, 29.34], [-21.214, -3.793, 29.34], [-18.236, -4.492, 29.34], [-15.259, -5.192, 29.34]]}, "structure_relaxed_by_DFT": {"cell_angstrom": [[-8.336, 4.897, 0.0], [-8.336, -9.794, 0.0], [0.0, 0.0, 34.84]], "elements": ["O", "O", "O", "O", "O", "O", "Si", "Si", "Si", "O", "O", "O", "Si", "Si", "Si", "O", "O", "O", "O", "O", "O", "Si", "Si", "Si", "O", "O", "O", "Si", "Si", "Si", "O", "O", "O", "O", "O", "O", "O", "O", "O", "O", "O", "O", "Si", "Si", "Si", "O", "O", "O", "Si", "Si", "Si", "O", "O", "O", "O", "O", "O", "Si", "Si", "Si", "O", "O", "O", "Si", "Si", "Si", "O", "O", "O", "O", "O", "O", "O", "O", "O", "O", "O", "O", "Si", "Si", "Si", "O", "O", "O", "Si", "Si", "Si", "O", "O", "O", "O", "O", "O", "Si", "Si", "Si", "O", "O", "O", "Si", "Si", "Si", "O", "O", "O", "O", "O", "O", "O", "O", "O", "O", "O", "O", "Si", "Si", "Si", "O", "O", "O", "Si", "Si", "Si", "O", "O", "O", "O", "O", "O", "Si", "Si", "Si", "O", "O", "O", "Si", "Si", "Si", "O", "O", "O", "O", "O", "O", "Ag", "Ag", "Ag", "Ag", "Ag", "Ag", "Ag", "Ag", "Ag", "Ag", "Ag", "Ag", "Ag", "Ag", "Ag", "Ag", "Ag", "Ag", "Ag", "Ag", "Ag", "Ag", "Ag", "Ag", "Ag", "Ag", "Ag", "Ag", "Ag", "Ag", "Ag", "Ag", "Ag", "Ag", "Ag", "Ag", "Ag", "Ag", "Ag", "Ag", "Ag", "Ag", "Ag", "Ag", "Ag", "Ag", "Ag", "Ag", "Ag", "Ag", "Ag", "Ag", "Ag", "Ag", "Ag", "Ag"], "positions_angstrom": [[-13.863, -2.092, 5.5], [-5.527, 2.805, 5.5], [-5.527, -2.092, 5.5], [-7.74, -3.398, 6.55], [-7.74, -8.296, 6.55], [-7.74, 1.498, 6.55], [-8.752, -3.938, 7.697], [-8.752, -8.835, 7.697], [-8.752, 0.959, 7.697], [-9.179, -0.573, 7.425], [-9.18, -5.47, 7.425], [-0.844, -0.573, 7.425], [-13.265, -1.136, 6.72], [-13.265, -6.033, 6.72], [-4.929, -1.136, 6.72], [-13.737, -4.517, 6.678], [-5.401, 0.38, 6.678], [-5.401, -4.517, 6.678], [-14.009, -2.089, 7.857], [-5.673, 2.808, 7.857], [-5.673, -2.089, 7.857], [-14.497, -3.112, 6.639], [-6.161, 1.785, 6.639], [-6.161, -3.112, 6.639], [-10.084, -3.034, 7.692], [-10.084, -7.931, 7.692], [-10.084, 1.863, 7.692], [-10.458, -1.474, 7.845], [-10.458, -6.371, 7.845], [-2.122, -1.474, 7.845], [-11.669, -1.141, 6.838], [-11.669, -6.038, 6.838], [-3.333, -1.141, 6.838], [-7.99, -8.707, 9.103], [-7.99, 1.087, 9.103], [-7.99, -3.81, 9.103], [-10.878, -1.165, 9.364], [-10.878, -6.062, 9.364], [-2.543, -1.165, 9.364], [-14.089, -3.881, 10.438], [-5.753, 1.016, 10.438], [-5.753, -3.881, 10.438], [-15.674, -4.156, 10.53], [-7.338, 0.741, 10.53], [-7.338, -4.156, 10.53], [-7.6, -5.707, 10.88], [-7.6, 4.087, 10.88], [-7.6, -0.81, 10.88], [-11.242, -1.03, 10.928], [-11.242, -5.927, 10.928], [-2.906, -1.03, 10.928], [-11.613, -4.384, 11.217], [-3.278, 0.513, 11.217], [-11.613, 0.513, 11.217], [-12.52, -1.937, 11.312], [-12.52, -6.834, 11.312], [-4.184, -1.937, 11.312], [-12.93, -3.488, 11.488], [-4.594, 1.408, 11.488], [-4.594, -3.488, 11.488], [-8.035, -8.143, 11.67], [-8.035, 1.65, 11.67], [-8.035, -3.246, 11.67], [-8.396, -1.706, 11.965], [-8.396, -6.602, 11.965], [-8.396, 3.191, 11.965], [-9.984, -1.459, 11.833], [-9.984, -6.356, 11.833], [-1.648, -1.459, 11.833], [-13.487, -3.751, 12.982], [-5.148, 1.134, 12.983], [-5.133, -3.747, 12.99], [-7.954, -6.218, 13.464], [-7.956, 3.584, 13.462], [-7.956, -1.32, 13.466], [-11.402, -3.884, 14.568], [-3.059, 0.999, 14.56], [-11.419, 1.011, 14.644], [-12.993, -4.14, 14.465], [-4.651, 0.748, 14.468], [-4.668, -4.137, 14.483], [-5.005, -5.691, 14.761], [-13.324, -5.692, 14.758], [-4.986, -0.799, 14.784], [-8.49, -1.042, 14.966], [-8.489, -5.947, 14.964], [-8.484, 3.852, 14.966], [-8.893, -4.396, 15.146], [-8.887, -9.289, 15.161], [-8.9, 0.507, 15.146], [-9.79, -1.942, 15.303], [-9.794, -6.84, 15.297], [-9.791, 2.962, 15.3], [-10.172, -3.493, 15.533], [-10.175, -8.391, 15.533], [-10.164, 1.415, 15.569], [-13.782, -3.252, 15.559], [-5.431, 1.646, 15.559], [-5.48, -3.252, 15.561], [-5.711, -6.596, 15.903], [-5.7, 3.199, 15.899], [-5.715, -1.697, 15.919], [-7.295, -6.319, 15.982], [-7.284, 3.469, 15.97], [-7.294, -1.396, 15.987], [-10.594, -3.688, 17.073], [-2.276, 1.222, 17.071], [-10.514, 1.252, 17.132], [-13.403, -1.349, 17.333], [-13.397, -6.244, 17.328], [-5.08, -1.372, 17.358], [-9.772, -3.587, 19.584], [-9.779, -8.459, 19.575], [-9.777, 1.275, 19.684], [-10.992, -3.96, 18.607], [-2.67, 0.949, 18.607], [-10.962, 0.943, 18.648], [-11.323, -0.623, 18.781], [-11.344, -5.519, 18.805], [-3.009, -0.613, 18.802], [-6.931, -5.581, 19.703], [-15.298, -5.574, 19.824], [-6.935, -0.692, 19.887], [-15.833, -4.651, 18.549], [-7.443, 0.341, 18.686], [-7.384, -4.455, 18.57], [-7.666, -6.981, 19.462], [-7.728, 2.818, 19.897], [-7.71, -2.09, 19.899], [-8.18, -8.48, 19.614], [-8.183, 1.297, 19.825], [-8.184, -3.599, 19.746], [-12.274, -3.055, 19.006], [-3.956, 1.844, 19.016], [-3.918, -3.057, 19.031], [-12.664, -1.512, 18.752], [-12.686, -6.407, 18.76], [-4.34, -1.521, 18.777], [-5.358, -5.856, 19.876], [-13.72, -5.86, 19.88], [-5.359, -0.986, 19.918], [-15.883, -4.444, 20.89], [-7.555, 0.337, 21.033], [-7.63, -4.667, 20.897], [-15.246, 2.168, 23.377], [-12.297, 1.457, 23.323], [-9.381, 0.761, 23.35], [-14.598, 4.951, 23.367], [-15.86, -0.654, 23.355], [-12.869, -1.347, 23.32], [-18.253, 2.852, 23.335], [-19.429, -2.743, 23.321], [-16.472, -3.441, 23.349], [-13.445, -4.143, 23.336], [-18.855, 0.057, 23.332], [-11.673, 4.251, 23.322], [-17.068, -6.258, 23.358], [-22.383, -2.038, 23.354], [-16.459, 3.912, 25.26], [-13.462, 3.201, 25.276], [-10.51, 2.506, 25.277], [-7.523, 1.8, 25.258], [-17.055, 1.108, 25.267], [-14.065, 0.396, 25.27], [-11.108, -0.297, 25.275], [-20.612, -0.994, 25.278], [-17.645, -1.692, 25.261], [-14.665, -2.398, 25.253], [-11.691, -3.092, 25.275], [-21.198, -3.793, 25.277], [-18.241, -4.49, 25.272], [-15.258, -5.193, 25.264], [-15.261, 2.153, 27.237], [-12.284, 1.454, 27.237], [-9.307, 0.754, 27.237], [-14.666, 4.951, 27.237], [-15.856, -0.645, 27.237], [-12.879, -1.345, 27.237], [-18.238, 2.853, 27.237], [-19.429, -2.744, 27.237], [-16.452, -3.443, 27.237], [-13.475, -4.143, 27.237], [-18.834, 0.054, 27.237], [-11.689, 4.252, 27.237], [-17.047, -6.242, 27.237], [-22.406, -2.044, 27.237], [-16.452, 3.902, 29.275], [-13.475, 3.202, 29.275], [-10.498, 2.503, 29.275], [-7.521, 1.803, 29.275], [-17.047, 1.104, 29.275], [-14.07, 0.404, 29.275], [-11.093, -0.295, 29.275], [-20.62, -0.995, 29.275], [-17.643, -1.694, 29.275], [-14.666, -2.394, 29.275], [-11.689, -3.094, 29.275], [-21.215, -3.793, 29.275], [-18.238, -4.493, 29.275], [-15.261, -5.192, 29.275]]}, "notes_on_the_results": {"warnings": ["The face's reconstructions come from short searches, so the film or the bare face may prefer yet another.", "To fit the cell, the film's area is enlarged by over 5%. The metal's surface energy is that strained film's. The comparison with measurements used unstrained ones, so it doesn't test this one."], "why_null": "Values of work_of_adhesion_J_per_m2, work_to_part_J_per_m2, work_to_part_before_sides_relax_J_per_m2, work_to_part_by_PET_MAD_J_per_m2, given_back_as_sides_relax_J_per_m2, contact_angle_degrees, first_layer_above_highest_ceramic_atom_angstrom, first_layer_to_nearest_ceramic_atom, electron_barrier_with_HSE06_edges_eV and barrier_range_over_the_middle_atoms_eV that aren't known to be sound are left out."}, "run_times": ["search of a film's placings with PET-MAD (200 atoms): 88 s on 16 vCPUs (Intel Xeon).", "r²SCAN+rVV10 relaxation of a slab, 5 runs (56 to 200 atoms): 46 to 474 s each on 16 vCPUs (AMD EPYC).", "r²SCAN+rVV10 single point of a bare slab, 2 runs (144 atoms): 67 to 95 s each on 16 vCPUs (AMD EPYC, Intel Xeon).", "r²SCAN+rVV10 single point of a bare film in the DFT code, 2 runs (56 atoms): 45 to 54 s each on 16 vCPUs (AMD EPYC, Intel Xeon).", "r²SCAN+rVV10 single point of a joined cell, 2 runs (200 atoms): 64 to 174 s each on 32 vCPUs (AMD EPYC, Intel Xeon).", "r²SCAN+rVV10 single point of a crystal (12 atoms): 40 s on 16 vCPUs (Intel Xeon).", "HSE06 single point of a crystal (12 atoms): 16 s on 16 vCPUs (Intel Xeon).", "search of a film's placings with PET-MAD (200 atoms): 156 s on 16 vCPUs (AMD EPYC).", "r²SCAN+rVV10 relaxation of a joined cell (200 atoms): 232 s on 32 vCPUs (AMD EPYC).", "r²SCAN+rVV10 relaxation of a bare slab, 2 runs (144 atoms): 148 to 195 s each on 16 vCPUs (AMD EPYC, Intel Xeon).", "r²SCAN+rVV10 relaxation of a bare film in the DFT code, 2 runs (56 atoms): 288 to 358 s each on 16 vCPUs (Intel Xeon).", "r²SCAN+rVV10 relaxation of a metal's crystal and slab, 2 runs (8 atoms): 37 to 94 s each on 16 vCPUs (Intel Xeon)."]}